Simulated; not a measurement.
{"formula": "Ra3CoNb2O9", "space_group": "P-3m1", "property": "electric field gradients and quadrupole couplings", "method": {"name": "r²SCAN+U (U = 2.3 eV on Co)", "program": "dft", "known_error": "In our tests on 74 crystals, none a known magnet or with a U, 83 quadrupole couplings lay typically 10% from the measured ones, but small ones can be far off, and in four salts with nearly degenerate d orbitals Fe's Mössbauer splittings were mostly 1.6 to 3 times too large."}, "notes": ["The gradients are for atoms at rest. Vzz is the tensor's principal value of largest size. A coupling is the size of eQVzz/h, for the isotope's tabulated quadrupole moment Q (Stone, IAEA, INDC(NDS)-0833, 2021). A site's number counts its element's sites in the structure's order.", "We haven't compared a gradient at Ra1 and Ra2 with measurement, so the known error doesn't cover it.", "The gradients are those of the magnetic state, whose order, uneven filling of the orbitals or slight distortion can give a site a gradient or an asymmetry that the structure's symmetry forbids. Where it makes a site's atoms differ, the largest is given. An NQR line leaves out the hyperfine field of that order, which would split it.", "The values leave out spin–orbit coupling.", "The remaining notes are on the crystal's structure and ground state.", "Nearly all the compounds of Ra from which the hull is built are copies of like elements' compounds, so a missing competing phase is likelier than usual.", "In our tests on oxides, the gap in r²SCAN with a U missed measured ones by 0.5 eV on average, and was about as often too wide as too narrow.", "r²SCAN+U can choose the wrong magnetic order, or give one to a crystal that really has none."], "caution": "The crystal's structure or ground state is in some doubt; see the notes after the results.", "values": {"sites": {"Ra1": {"Vzz_1e21_V_per_m2": 0.99, "asymmetry": 0.24}, "Ra2": {"Vzz_1e21_V_per_m2": 0.56, "asymmetry": 0.05}, "Co": {"Vzz_1e21_V_per_m2": 9.1, "asymmetry": 0.09, "isotope": "59Co", "quadrupole_coupling_size_MHz": 92.4, "highest_NQR_line_MHz": 19.8}, "Nb": {"Vzz_1e21_V_per_m2": 0.91, "asymmetry": 0.21, "Vzz_axis": "along c", "isotope": "93Nb", "quadrupole_coupling_size_MHz": 7.06, "highest_NQR_line_MHz": 1.17}, "O1": {"Vzz_1e21_V_per_m2": 2.57, "asymmetry": 0.08, "isotope": "17O", "quadrupole_coupling_size_MHz": 1.59, "highest_NQR_line_MHz": 0.477}, "O2": {"Vzz_1e21_V_per_m2": 2.23, "asymmetry": 0.13, "isotope": "17O", "quadrupole_coupling_size_MHz": 1.38, "highest_NQR_line_MHz": 0.413}}}, "structure": {"cell": {"a": 5.866, "c": 7.201}, "sites": [["Ra", "1a", 0, 0, 0], ["Ra", "2d", "1/3", "2/3", 0.335], ["Co", "1b", 0, 0, 0.5], ["Nb", "2d", "1/3", "2/3", 0.8236], ["O", "3e", 0.5, 0, 0], ["O", "6i", 0.1738, 0.8262, 0.6774]], "relaxed_in": "r²SCAN+U (U = 2.3 eV on Co)", "starting_structure": "a guess, made by putting other elements into another crystal's structure, with its cell estimated from like compounds, by learned potentials and a fit to DFT's volumes"}, "ground_state": {"method": "r²SCAN+U", "program": "dft", "energy_above_hull_meV_per_atom": 0, "magnetic_order": "antiferromagnetic"}, "notes_on_the_results": {"notes": ["By Löwdin's projections, Nb's d orbitals hold 3.09 electrons, and dxy + dx²−y² − (dxz + dyz)/2 − dz² is +0.01, with z along the axis of Vzz. These counts move charge from anions to cations, so they compare only between sites with like neighbours, and to about 0.03 electron. A positive imbalance makes Vzz more positive, but uneven p orbitals, which aren't counted, often outweigh it.", "The remaining notes are on the crystal's structure and ground state.", "The crystal's relaxation began in space group C2/m with 15 atoms in the primitive cell, and ended within 0.03 Å of the higher symmetry of space group P-3m1.", "The electrons with a U may settle in several states, and this is the lowest that a search found in this cell."]}, "run_times": {"this_property": ["r²SCAN+U single point with electric field gradients (30 atoms, 128 k-points, spin-polarised): 91 s on 16 vCPUs (Intel Xeon).", "r²SCAN+U single point (30 atoms, 128 k-points, spin-polarised): 2.1 min on 16 vCPUs (Intel Xeon).", "Together these used 58 vCPU-minutes."]}}